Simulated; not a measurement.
{"formula": "PaPt2Zn", "space_group": "R-3m", "property": "Bader charges", "method": {"name": "r²SCAN, with Bader's analysis of the density", "program": "our DFT code", "known_error": "In our tests on over 100 crystals, our DFT code's and VASP's mean charges of an element differed by 0.01 e in the median, and by about 0.3 e at most, in perchlorates, where our DFT code's match a calculation with all the electrons."}, "notes": ["A Bader charge is not an oxidation state: in a salt it's usually smaller, and in an alloy it also counts how the atoms share the space.", "Our own script averages the atoms' charges, and gives any maximum of the density on a bond between two like atoms of a non-metal or metalloid to those atoms.", "Electrons between the atoms, as in an electride, count as an atom's unless the density has a maximum there.", "The values leave out spin–orbit coupling.", "The remaining notes are on the crystal's structure and ground state.", "Few compounds of Pa have been made, so a missing competing phase is likelier than usual.", "DFT can miss strong correlation in the 5f bands of protactinium, so the real states at the Fermi level may be quite different."], "values": {"mean_charges_e": {"Pa": 1.93, "Pt": -1.19, "Zn": 0.44}, "mean_basin_volumes_Å3": {"Pa": 19.1, "Pt": 21.9, "Zn": 12.1}}, "structure": {"cell": {"a": 4.328, "c": 13.856}, "sites": [["Pa", "3a", 0, 0, 0], ["Pt", "6c", 0, 0, 0.2238], ["Zn", "3b", 0, 0, 0.5]], "relaxed_in": "r²SCAN", "starting_structure": "a calculated one from the Open Quantum Materials Database"}, "ground_state": {"method": "r²SCAN", "program": "our DFT code", "energy_above_hull_meV_per_atom": 0, "magnetic_order": "none"}, "run_times": {"this_property": ["Our DFT code, r²SCAN single point with Bader charges (4 atoms, 2,700 k-points): 65 s on 4 vCPUs (Intel Xeon)."]}}